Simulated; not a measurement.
{"formula": "KMn(HCO2)3", "space_group": "C2/c", "property": "relaxed structure and formation energy", "method": {"name": "r²SCAN+U (U = 1.7 eV on Mn)", "program": "dft", "known_error": "On oxides and halides with a U in our tests, it missed measured formation enthalpies by 0.03 eV per atom and volumes by 1% on average. Its competing phases and elements may have used any of our builds. Put on one zero, their energies agreed within 0.13 meV per atom in nine of ten, but about one magnetic run in fifty ended in another state."}, "notes": ["The hull is built from a list of measured and predicted phases of these elements, in the same method. Most of those were relaxed by a learned potential and then loosely by DFT, which in a few left the potential's cell as it was.", "The energies of the metals with a U, and of O₂, F₂ and Cl₂, each have a shift that is fitted to measured formation enthalpies.", "The formation energy leaves out zero-point energy, which matters with so much hydrogen.", "An organic compound can lie far above the hull and still keep, since its bonds change only over high barriers.", "A label such as H1 counts that element's sites, in the structure's order.", "The formation energy is relative to bcc K, Mn's fitted energy, H₂ molecules, graphite and O₂'s fitted energy.", "Our list of phases has no other structure of this formula, so none was compared.", "In our tests on oxides of divalent Mn or Ni, the gap in r²SCAN with a U was mostly too narrow, by up to 1.8 eV.", "r²SCAN+U can choose the wrong magnetic order, or give one to a crystal that really has none."], "structure": {"cell": {"a": 10.818, "b": 9.128, "c": 7.005, "beta": 93.98}, "sites": [["K", "4e", 0, 0.0985, 0.25], ["Mn", "4c", 0.25, 0.25, 0], ["H", "4e", 0, 0.624, 0.25], ["H", "8f", 0.1212, 0.4397, 0.4869], ["C", "4e", 0, 0.7452, 0.25], ["C", "8f", 0.1807, 0.4367, 0.3648], ["O", "8f", 0.0627, 0.1911, 0.8828], ["O", "8f", 0.1661, 0.3292, 0.254], ["O", "8f", 0.2449, 0.0409, 0.1508]], "relaxed_in": "r²SCAN+U (U = 1.7 eV on Mn)", "before_relaxation": {"source": "a calculated one from the Open Quantum Materials Database", "space_group": "C2/c", "cell": {"a": 10.615, "b": 9.056, "c": 6.892, "beta": 93.05}, "sites": [["K", "4e", 0, 0.0923, 0.25], ["Mn", "4c", 0.25, 0.25, 0], ["H", "4e", 0, 0.6186, 0.25], ["H", "8f", 0.1271, 0.4324, 0.511], ["C", "4e", 0, 0.7414, 0.25], ["C", "8f", 0.1808, 0.4319, 0.3773], ["O", "8f", 0.0605, 0.1932, 0.888], ["O", "8f", 0.163, 0.3228, 0.2647], ["O", "8f", 0.2464, 0.04, 0.1501]]}}, "values": {"formation_energy_eV_per_atom": -1.333, "energy_above_hull_meV_per_atom": 114, "band_gap_eV": 3.89, "gap_is_direct": false, "least_direct_gap_eV": 3.91, "density_g_per_cm3": 2.21, "volume_Å3_per_atom": 12.32, "magnetic_order": "antiferromagnetic", "kind_of_order_is_decided_in_this_method": true, "net_moment_μB_per_formula_unit": 0.0, "dimensions_of_bonding": 3, "is_polar": false, "nearest_neighbours_Å": {"H–C": 1.11, "C–O": 1.25, "Mn–O": 2.18, "K–O": 2.77}, "neighbours": {"K": "8 O (2 at 2.77, 4 at 2.83 and 2 at 2.87 Å)", "Mn": "6 O (4 at 2.18 and 2 at 2.20 Å) [MnO₆ octahedron, angles 82 to 98°]", "H1 and H2": "1 C at 1.11 Å", "C1 and C2": "1 H at 1.11 Å and 2 O at 1.25 to 1.26 Å (O–C–O 125 to 126°)", "O1": "1 C at 1.26 Å, 1 Mn at 2.20 Å (C–O–Mn 127°) and 2 K at 2.83 and 2.87 Å", "O2 and O3": "1 C at 1.25 to 1.26 Å, 1 Mn at 2.18 Å (C–O–Mn 126 to 136°) and 1 K at 2.77 to 2.83 Å"}, "shortest_distances_of_other_pairs_Å": {"K–Mn": 3.6, "K–K": 3.94}, "lowest_mixture_of_other_formulas": [{"formula": "K4(CO3)2·3H2O", "space_group": "C2/c", "share_of_atoms": 0.375, "formation_energy_eV_per_atom": -1.622, "structure_is_from": "the Materials Project"}, {"formula": "MnCO3", "space_group": "R-3c", "share_of_atoms": 0.357, "formation_energy_eV_per_atom": -1.855, "structure_is_from": "the Materials Project"}, {"formula": "H2O", "space_group": "Cmc2_1", "share_of_atoms": 0.161, "formation_energy_eV_per_atom": -1.094, "structure_is_from": "the Materials Project"}, {"formula": "C", "share_of_atoms": 0.107}], "energy_above_that_mixture_meV_per_atom": 114}, "notes_on_the_results": {"notes": ["DFT reaches this structure both by itself and after a learned potential has taken the relaxation's first steps. No distortion of lower symmetry was looked for, except any that an order of spins or orbitals brings, so the crystal may be unstable against one.", "Occupations of the d shells' natural orbitals, out of 1 for each spin, with U = 1.7 eV on Mn: Mn, majority 1.00 × 3, 0.99 × 2 and minority 0.09, 0.08, 0.02 × 2, 0.01.", "The band gap is indirect, from the zone-boundary point k = (0.5, 0.5, −0.5) to the zone-boundary point k = (1, 0, 0). The least direct gap lies at a point near k = (0, 0.36, 0.44). Here k is in the reciprocal axes of the conventional cell."]}, "run_times": {"relaxation_and_ground_state": ["The learned potential PET-OMat, first guess at the structure, which DFT may not use (28 atoms): 11 s on 4 vCPUs (AMD EPYC).", "r²SCAN+U single point, 14 runs (spin-polarised): from 5 s (28 atoms, 36 k-points, light settings) to 34 s (28 atoms, 120 k-points) on 16 vCPUs, summing to 3.6 min.", "r²SCAN+U single point (28 atoms, 24 k-points, spin-polarised, light settings): 19 s on 4 vCPUs (Intel Xeon).", "r²SCAN+U relaxation, 2 runs (28 atoms, spin-polarised, 8 steps): 17 s (30 k-points) and 21 s (24 k-points) on 16 vCPUs (Intel Xeon).", "r²SCAN+U single point with band energies, 3 runs (28 atoms, 120 k-points, spin-polarised): from 33 s (bands at 15 k-points) to 2.2 min (bands at 142 k-points) on 16 vCPUs (Intel Xeon), summing to 3.8 min.", "Together these used 2.2 vCPU-hours."]}}